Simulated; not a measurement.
{"formula": "LaAg2Zn3", "space_group": "Cmcm", "property": "plasma frequency and Fermi velocity", "method": {"name": "r²SCAN", "program": "The DFT code and BoltzTraP2 26.3.1", "known_error": "In our tests on 28 metals, its plasma frequencies missed the measured ones by 13% in the median and were mostly too high, most of all in the magnets Fe and FeSn, at 1.7 and 2.6 times the measured."}, "notes": ["BoltzTraP2 interpolated the bands from 2736 irreducible k-points. The sums over the Fermi surface are at 300 K, without spin–orbit coupling. The plasma frequency is Drude's, unscreened. All electrons are taken to have one mean free path λ, which isn't calculated. Correlations that make electrons heavier are left out."], "structure": {"cell": {"a": 9.914, "b": 8.476, "c": 5.61}, "sites": [["La", "4c", 0, 0.178, 0.25], ["Ag", "8e", 0.2795, 0, 0], ["Zn", "4c", 0, 0.5602, 0.25], ["Zn", "8g", 0.1665, 0.7792, 0.25]], "relaxed_in": "r²SCAN", "starting_structure": "a calculated one from the Alexandria database"}, "values": {"plasma_frequency_eV": 4.12, "rms_fermi_velocity_1e5_m_per_s": 4.87, "resistivity_times_mean_free_path_1e-16_ohm_m2": 15.3, "lowest_plasma_frequency_eV": 3.98, "highest_plasma_frequency_eV": 4.27, "resistivity_times_mean_free_path_along_best_axis_1e-16_ohm_m2": 13.9, "resistivity_times_mean_free_path_along_worst_axis_1e-16_ohm_m2": 17.0}, "ground_state": {"method": "r²SCAN", "program": "dft", "energy_above_hull_meV_per_atom": 59, "magnetic_order": "none"}, "notes_on_the_results": {"notes": ["The plasma frequency is 4.27 eV along b, 4.11 along c and 3.98 along a, with a root mean square of 4.12. On their own k-mesh, these sums have 0.54 states per eV and atom at the Fermi level.", "The resistivity times λ is 13.9 × 10⁻¹⁶ Ω m² along b, 15.2 along c and 17.0 along a, with a harmonic mean of 15.3.", "The remaining notes are on the crystal's structure and ground state.", "The crystal lies 59 meV per atom above another structure of this formula, one from OQMD in space group P6/mmm."]}, "run_times": {"this_property": ["r²SCAN single point with band energies, 10 runs (12 atoms, 192 k-points): from 12 s (bands at 64 k-points) to 90 s (bands at 1,368 k-points) on 16 vCPUs (Intel Xeon), summing to 8.2 min.", "BoltzTraP2, band interpolation and Boltzmann transport, 5 runs (12 atoms, 6 bands): from 4 s (64 irreducible k-points) to 39 s (2,736 irreducible k-points) on 4 vCPUs (Intel Xeon), summing to 62 s.", "Together these used 2.3 vCPU-hours."]}}